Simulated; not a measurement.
{"formula": "FeSO4·H2O", "space_group": "C2/c", "property": "the elastic constants, and the bulk, shear and Young's moduli", "method": {"name": "small strains, starting from the crystal as relaxed in r²SCAN+U (U = 2.5 eV on Fe)", "program": "our DFT code", "run_in": "r²SCAN+U", "as_run": ["Our DFT code strained the relaxed crystal, in r²SCAN+U."], "by_quantity": ["bulk modulus: r²SCAN+U, Hill's mean"], "in_general": "The cell is strained slightly along each independent direction, its atoms are relaxed, and the elastic constants are read from the stresses, in the ground state's own method and magnetic order. The moduli are Hill's means for a dense polycrystal at 0 K. They say how a perfect crystal gives at first, and nothing of when it yields or breaks. Our DFT code, VASP or ABINIT gives the forces and stresses, and our own scripts fit the constants to them. Outside our DFT code they also relax the atoms, and they correct VASP's stress for its cutoff."}, "notes": ["Our DFT code strained the relaxed crystal, in r²SCAN+U."], "structure": {"cell": {"a": 6.983, "b": 7.675, "c": 7.635, "beta": 116.04}, "sites": [["Fe", "4c", 0.25, 0.25, 0], ["H", "8f", 0.0859, 0.033, 0.7073], ["S", "4e", 0, 0.4097, 0.25], ["O", "4e", 0, 0.8923, 0.25], ["O", "8f", 0.0158, 0.3014, 0.0986], ["O", "8f", 0.1925, 0.4759, 0.8383]], "relaxed_in": "r²SCAN+U (U = 2.5 eV on Fe)", "starting_structure": "a measured one from the Crystallography Open Database"}, "values": {"bulk_modulus_in_GPa": 52, "shear_modulus_in_GPa": 25, "Young's_modulus_in_GPa": 64}, "notes_on_the_results": {"notes": ["Elastic constants in GPa (atoms relaxed under strains of about 1%, x along a and y in the plane of a and b): C₁₁ = 127, C₁₂ = 59.2, C₁₃ = 35.1, C₂₂ = 70.7, C₂₃ = 25.7, C₃₃ = 68.6, C₄₄ = 24.3, C₅₅ = 32.9, C₆₆ = 27.9, C₁₅ = −24.9, C₂₅ = −5.0, C₃₅ = −3.0, C₄₆ = 4.6.", "A polycrystal, by Hill's mean: bulk modulus 51.6 GPa, shear modulus 24.8 GPa, Young's modulus 64.1 GPa, Poisson's ratio 0.29."]}, "run_times": {"this_calculation": ["Our DFT code, r²SCAN+U relaxation in a fixed cell for the elastic constants, 9 runs (36 atoms, 60 k-points, spin-polarised): from 39 s (4 steps) to 1.8 min (8 steps) on 16 vCPUs (AMD EPYC), summing to 10 min."]}}